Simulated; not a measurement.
{"formula": "Mn2IrS6", "space_group": "P-1", "property": "band gap", "method": {"name": "HSE06, without phonons or spin–orbit coupling, but for the values that name the coupling", "program": "dft", "known_error": "In our tests on 44 magnetic insulators of 3d metals, HSE06 missed the measured gap, mostly an edge of absorption, by 0.7 eV on average, and was usually too wide."}, "notes": ["Whether the gap is direct is judged in the zone of the magnetic cell, which is twice as large as the crystal's primitive cell and folds its bands.", "HSE06 can hold up moments and open a false gap in a compound that is really a metal, as many with one d electron or a mixed valence are.", "That is with the moments along c, and is only an estimate, since a magnet's band edges may be other states in the two methods.", "The remaining notes are on the crystal's structure and ground state.", "r²SCAN+rVV10 can choose the wrong magnetic order, or give one to a crystal that really has none."], "caution": "The crystal's structure or ground state is in some doubt; see the notes after the results.", "values": {"band_gap_eV": 0.71, "gap_type": "direct", "least_direct_gap_eV": 0.71, "band_gap_with_spin_orbit_eV": 0.67}, "structure": {"cell": {"a": 6.533, "b": 7.678, "c": 7.791, "alpha": 97.86, "beta": 102.36, "gamma": 115.08}, "sites": [["Mn", "2i", 0.234, 0.1549, 0.1531], ["Mn", "2i", 0.2485, 0.8302, 0.8364], ["Ir", "2i", 0.2822, 0.4987, 0.4991], ["S", "2i", 0.116, 0.7234, 0.5156], ["S", "2i", 0.1269, 0.4064, 0.1723], ["S", "2i", 0.1281, 0.0759, 0.8365], ["S", "2i", 0.3597, 0.2288, 0.4737], ["S", "2i", 0.378, 0.9244, 0.1532], ["S", "2i", 0.391, 0.5975, 0.8235]], "relaxed_in": "r²SCAN+rVV10", "starting_structure": "a calculated one from the Alexandria database"}, "ground_state": {"method": "r²SCAN+rVV10", "program": "dft", "energy_above_hull_meV_per_atom": 64, "band_gap_eV": 0.22, "band_gap_with_spin_orbit_eV": 0.18, "magnetic_order": "antiferromagnetic"}, "notes_on_the_results": {"notes": ["The gap with spin–orbit coupling is HSE06's, less the 0.04 eV that the coupling takes from the gap in r²SCAN+rVV10 on this structure.", "The coupling changes the ground state's gap by at most a third, and on average narrows its direct gaps by under a third of the least one, so the bands are taken not to be inverted by it.", "The remaining notes are on the crystal's structure and ground state.", "The crystal's relaxation began in space group C2/m with 9 atoms in the primitive cell, and didn't keep that symmetry.", "Against the structure on which the magnetic orders were first compared, the lowest one's relaxation shifts atoms by up to 0.22 Å.", "The ground state's band edges weren't searched for again with spin–orbit coupling, so its gap with that may be too wide.", "Calculated moments can open a gap as narrow as this crystal's in one that is really a metal, as r²SCAN's do in TaSe₂, though a real gap may also be wider."]}, "run_times": {"this_property": ["HSE06 single point with band energies, 3 runs (36 atoms, 12 k-points, spin-polarised): from 66 s (bands at 4 k-points) to 82 s (bands at 7 k-points) on 32 vCPUs (AMD EPYC), summing to 3.6 min.", "PBEsol+U single point, 6 runs (36 atoms, 6 k-points, spin-polarised): 17 to 27 s each on 4 vCPUs (AMD EPYC), summing to 2.2 min.", "PBEsol+U search for the lowest filling of the orbitals (36 atoms, 6 k-points, spin-polarised, light settings): 35 s on 4 vCPUs (AMD EPYC).", "Together these used 2.1 vCPU-hours."]}}